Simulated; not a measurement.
{"formula": "Sc6GeP2Te3", "space_group": "C2/m", "property": "electric field gradients and quadrupole couplings", "method": {"name": "r²SCAN", "program": "dft", "known_error": "In our tests on 74 crystals, 83 quadrupole couplings of various elements lay typically 10% from the measured ones, and within 25% four times in five, though small ones can be far off."}, "notes": ["The gradients are for atoms at rest. Vzz is the tensor's principal value of largest size. A coupling is the size of eQVzz/h, for the isotope's tabulated quadrupole moment Q (Stone, IAEA, INDC(NDS)-0833, 2021). A site's number counts its element's sites in the structure's order.", "Spin–orbit coupling is left out, which can move the gradients at and beside Te. In our tests it moved some heavy elements' by next to nothing, and Bi's in Bi₂Se₃ by over half."], "caution": "Some of these results are doubtful; see the notes after them.", "structure": {"cell": {"a": 17.505, "b": 3.94, "c": 8.07, "beta": 105.16}, "sites": [["Sc", "4i", 0.1597, 0, 0.11], ["Sc", "4i", 0.1767, 0, 0.5609], ["Sc", "4i", 0.4906, 0, 0.7674], ["Ge", "2a", 0, 0, 0], ["P", "4i", 0.3327, 0, 0.6644], ["Te", "2c", 0, 0, 0.5], ["Te", "4i", 0.3334, 0, 0.1668]], "relaxed_in": "r²SCAN", "starting_structure": "a calculated one from the Alexandria database"}, "values": {"sites": {"Sc1": {"Vzz_1e21_V_per_m2": -0.97, "asymmetry": 0.21, "Vzz_axis": "towards a neighbouring Ge", "isotope": "45Sc", "quadrupole_coupling_size_MHz": 5.14, "highest_NQR_line_MHz": 1.1}, "Sc2": {"Vzz_1e21_V_per_m2": 0.2, "asymmetry": 0.3, "Vzz_axis": "at 58° to its shortest bond (to P)", "isotope": "45Sc", "quadrupole_coupling_size_MHz": 1.08, "highest_NQR_line_MHz": 0.23}, "Sc3": {"Vzz_1e21_V_per_m2": 0.92, "asymmetry": 0.35, "Vzz_axis": "along its bonds to P and Te", "isotope": "45Sc", "quadrupole_coupling_size_MHz": 4.88, "highest_NQR_line_MHz": 1.03}, "Ge": {"Vzz_1e21_V_per_m2": 0.7, "asymmetry": 0.14, "isotope": "73Ge", "quadrupole_coupling_size_MHz": 3.31, "highest_NQR_line_MHz": 0.551}, "P": {"Vzz_1e21_V_per_m2": -0.18, "asymmetry": 0.22}, "Te1": {"Vzz_1e21_V_per_m2": 4.9, "asymmetry": 0.01}, "Te2": {"Vzz_1e21_V_per_m2": 4.87, "asymmetry": 0.11}}}, "ground_state": {"method": "r²SCAN", "program": "dft", "energy_above_hull_meV_per_atom": 30, "magnetic_order": "none"}, "notes_on_the_results": {"notes": ["At Sc2, a coarser mesh of k-points changes the gradient by 8%.", "At Ge, P, Te1 and Te2, a coarser mesh of k-points may change the gradient by up to a quarter, or by 0.04 × 10²¹ V/m² where it is small."]}, "run_times": {"this_property": ["r²SCAN single point with electric field gradients, 2 runs (12 atoms): 16 s (405 k-points) and 20 s (756 k-points) on 16 vCPUs (AMD EPYC)."]}}